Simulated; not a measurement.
{"formula": "TiIrAu", "space_group": "C2/m", "property": "optical response and colour of a metal", "method": {"name": "r²SCAN", "program": "dft", "known_error": "In our tests on 21 metals, its reflectance near 633 nm missed the measured one by 4 percentage points in the median, but by 19 to 28 in copper, TiN and AuAl₂, and in an earlier test by 38 in VN."}, "notes": ["The spectrum is that of independent particles, without local fields or spin–orbit coupling. The free electrons' damping isn't calculated, but taken as 0.1 eV. The transitions between bands are smeared by 0.1 eV, and their lifetimes, which would smooth peaks and dips, are left out.", "A reflectance is a flat surface's at normal incidence, and the colour is that of its mirror reflection in daylight. They and ε are means over polarisations. The film is free-standing and has that mean ε, and the sunlight is AM1.5G. The sphere is far smaller than the wavelength, and a value for a range is a mean over photon energy. The dip is the lowest clear local minimum from 390 to 750 nm, and its place is only rough.", "r²SCAN puts the filled d bands of Au too high, so any transitions from them begin too low, in a true metal by some tenths of an eV.", "The lowest plasmon is taken as the first energy at which ε₁ rises through zero with an ε₂ under 2, or under 5 if that zero is sharp. The strongest peak of energy loss can lie far higher. Over 8 eV ε₁ often grazes zero, so the plasmon can be many eV wide, and another zero could have counted. Its energy hasn't been tested against measurement."], "values": {"unscreened_plasma_energy_of_free_electrons_eV": 3.69, "least_unscreened_plasma_energy_over_polarisations_eV": 3.06, "polarisation_of_plasmon_and_onset": "in the direction in which the crystal conducts best", "lowest_plasmon_eV": 12.57, "interband_onset_eV": null, "reflectance_percent": {"450 nm": 50, "550 nm": 54, "633 nm": 56, "650 nm": 56}, "permittivity_at_633_nm": {"ε1": 9.1, "ε2": 28}, "dip_in_reflectance": {"wavelength_nm": 460, "reflectance_percent": 50}, "interband_ε2": {"0.5 eV": 42, "0.75 eV": 28, "1 eV": 26, "1.25 eV": 27, "1.5 eV": 29, "2 eV": 28, "3 eV": 21, "5 eV": 12}, "colour_CIELAB": {"L*": 79, "a*": 0, "b*": 4, "C*": 4}, "sunlight_absorbed_by_an_opaque_piece_percent": 45, "daylight_through_a_10_nm_film_percent": 17, "width_of_hyperbolic_range_eV": 0.0, "absorption_of_a_small_sphere_in_water_um2_per_um3": {"400 to 700 nm": 9.8, "700 to 1350 nm": 3.7}, "mean_interband_ε2_from_800_to_2500_nm": 29}, "structure": {"cell": {"a": 9.579, "b": 2.95, "c": 7.245, "beta": 111.87}, "sites": [["Ti", "4i", 0.0126, 0, 0.2412], ["Ir", "4i", 0.351, 0, 0.9563], ["Au", "4i", 0.3377, 0, 0.4075]], "relaxed_in": "r²SCAN", "starting_structure": "a calculated one from the Alexandria database"}, "ground_state": {"method": "r²SCAN", "program": "dft", "energy_above_hull_meV_per_atom": 83, "magnetic_order": "none"}, "notes_on_the_results": {"notes": ["The free electrons' plasma energy is 3.69 eV (4.0 along b, 4.0 at 6° from c and 3.1 nearly perpendicular to the bc plane). The plasmon is given for light polarised in the direction in which the crystal conducts best. That polarisation's ε₁ first rises through zero at 0.67 eV, but with an ε₂ of 26 that is too damped to count as a plasmon. The lowest zero that is sharp, or has little loss, is the plasmon at 12.57 eV.", "For light polarised in the direction in which the crystal conducts best, the ε₂ of the transitions between bands is already over 1 at 0.3 eV, the lowest energy that is looked at, so no onset is given. A clear window, in which it stays under 1 just above the plasmon, is looked for only where the plasmon lies under 5 eV.", "At 633 nm, depending on the polarisation, the reflectance runs from 55 to 59%, a contrast of 4 points.", "The absorption of a small sphere of it in water has no strong, clear peak between 0.5 and 5 eV, but rises to 45 μm² per μm³ by 5 eV. The sphere's plasmon needs ε₁ near −3.5 and a small ε₂.", "From 3.35 eV to 4.26 eV, ε₁ is negative for one polarisation and positive for another, and that is the widest of several such stretches. But to count as hyperbolic it has to be larger in size than ε₂ in both, and no such range is 0.05 eV wide. Within that stretch it comes nearest at 3.96 eV, where ε is −5.2 + 20i at 32° from a and 3.4 + 18i at 54° from c."]}, "run_times": {"this_property": ["r²SCAN single point with independent-particle optics (6 atoms, 735 k-points, 100 bands, k·p interpolation between the k-points): 3.9 min on 4 vCPUs (Intel Xeon)."]}}